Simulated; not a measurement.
{"formula": "K6Co2O7", "space_group": "P2_1/c", "property": "band gap and magnetic moments under pressure", "method": {"name": "r²SCAN+U (U = 2.3 eV on Co), from cells of slightly less and more volume with the shape and atoms relaxed, at 0 K", "program": "dft", "known_error": "In our tests of r²SCAN on nine mostly stiff crystals without moments, the gap's dE/d ln V was on average 1.0 eV from the measured one and its dE/dP 7 meV per GPa, though a soft crystal's error per GPa can be many times that, and those tests say nothing of a magnet's slopes."}, "notes": ["The remaining notes are on the crystal's structure and ground state.", "In our tests on oxides, the gap in r²SCAN with a U missed measured ones by 0.5 eV on average, and was about as often too wide as too narrow.", "r²SCAN+U can choose the wrong magnetic order, or give one to a crystal that really has none."], "caution": "Some of these results are doubtful; see the notes after them.", "values": {"gap_slope_with_pressure_meV_per_GPa": -15.1, "gap_slope_with_log_volume_eV": 0.58, "least_direct_gap_slope_with_log_volume_eV": 0.64, "log_moment_slope_with_log_volume": 0.05, "hydrostatic_bulk_modulus_GPa": 38.5}, "structure": {"cell": {"a": 6.551, "b": 9.07, "c": 11.023, "beta": 124.07}, "sites": [["K", "4e", 0.0808, 0.204, 0.2134], ["K", "4e", 0.3046, 0.5259, 0.0591], ["K", "4e", 0.4385, 0.1513, 0.0703], ["Co", "4e", 0.1883, 0.6428, 0.6357], ["O", "2a", 0, 0, 0], ["O", "4e", 0.0041, 0.1987, 0.4303], ["O", "4e", 0.2508, 0.5922, 0.8087], ["O", "4e", 0.4658, 0.6655, 0.6428]], "relaxed_in": "r²SCAN+U (U = 2.3 eV on Co)", "starting_structure": "a calculated one from the Materials Project"}, "ground_state": {"method": "r²SCAN+U", "program": "dft", "energy_above_hull_meV_per_atom": 0, "band_gap_eV": 1.89, "magnetic_order": "antiferromagnetic"}, "notes_on_the_results": {"notes": ["With 2% less and more volume (steps of 0.02 in ln V), and the shape and atoms relaxed, in the same magnetic order, the pressure changes by +0.81 and −0.73 GPa, which is a bulk modulus of 38.5 GPa. Each 1% of volume changes a by 0.31%, b by 0.25% and c by 0.45%, and the angles too.", "The r²SCAN+U gap changes by −12 meV when squeezed and by +11 meV when stretched, so dE/d ln V is 0.58 eV and dE/dP is −15.1 meV per GPa.", "The least direct gap changes by −13 meV when squeezed and by +12 meV when stretched, so its dE/d ln V is 0.64 eV and its dE/dP is −16.6 meV per GPa.", "The integral of the spin density's size, which is 0.64 μB per atom, changes by −0.11% when squeezed and by +0.10% when stretched, so d ln m/d ln V is 0.05.", "A slope of under 1 eV in the volume is within the method's error, so even its sign is unsure."]}, "run_times": {"this_property": ["r²SCAN+U relaxation in a fixed cell, 7 runs (30 atoms, 72 k-points, spin-polarised): from 86 s (2 steps) to 3.1 min (4 steps) on 16 vCPUs (AMD EPYC), summing to 15 min.", "r²SCAN+U single point with band energies, 3 runs (30 atoms, 72 k-points, bands at 30 k-points, spin-polarised): 70 to 82 s each on 16 vCPUs (AMD EPYC), summing to 3.8 min.", "Together these used 4.9 vCPU-hours."]}}